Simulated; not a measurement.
{"defect": "interstitial H", "place": "10.4 Å from the electrode's outer plane at interface 2, in the monoclinic HfO₂", "stack": "monoclinic HfO₂(010) between Mo(110) electrodes with 5.6 more O per nm²", "series": ["Interstitial H, in a stack of monoclinic HfO₂(010) between Mo(110) electrodes with 5.6 more O per nm², by its depth", "Interstitials in the middle of the oxide, in a stack of monoclinic HfO₂(010) between Mo(110) electrodes with 5.6 more O per nm², by the element", "Interstitial H in the middle of the oxide, for monoclinic HfO₂ between electrodes, by the electrode"], "model": "The clean cell has 255 atoms and an area of 107 Å², with sides of 10.6 and 10.2 Å. It repeats the electrode and the oxide with no vacuum, so it's a shorted capacitor with two interfaces, whose outer planes of metal are 21.5 Å apart. The electrode is 5 atomic planes of bcc Mo(110). It's strained by +2.5% and −1.0% in the plane, to fit the oxide, which has r²SCAN's lattice. The oxide has 6 O atoms beyond its formula for each interface. From interface 1 to 2, its planes of 8 cations have 14, 16, 16, 16, 16, 16, 16 and 14 O atoms before, between and after them. The learned potential PET-MAD annealed its faces from 2200 K, with springs that kept the electrode whole and the layers from mixing. r²SCAN took the lowest of 3 such stacks, tried 14 local disturbances on it (none of the last round lowered it by over 0.06 eV), and relaxed its atoms and period. It is one model, and a real interface has many structures.", "method": "Plane-wave PAW DFT, with waves that fade out about a cutoff of 510 eV and end at 561, a shifted 2×2×1 k-mesh and 0.2 eV of Gaussian smearing, extrapolated to none. The meta-GGA r²SCAN and the screened hybrid HSE06 each relaxed all the atoms, and the meta-GGA LAK is a single point on r²SCAN's structures. Each functional's last run had a search for lower electronic states, and a free spin unless a note says otherwise. A hybrid gives the oxide the widest gap of these, and is the least suited to the metal. The learned potential PET-MAD relaxed 26 starts at this site. r²SCAN relaxed 3 of the resulting forms, and then the lowest with its ions moved as for a higher and a lower charge. HSE06 began from r²SCAN's lowest, from any near rival of another charge, and with those moves if a level lay near the Fermi level. Before r²SCAN's lowest form was chosen, another learned potential relaxed 64 distortions of the best so far, and r²SCAN relaxed 2 of the new forms that it gave. The lattice is the clean stack's. Every formation energy includes r²SCAN's step to a 4×4×1 mesh, which is −0.00 eV. The oxide's band edges are its bulk's in the same functional, lined up by the potential at its inner atoms. The cell is neutral, so any charge on the defect comes from the electrodes, whose Fermi level sets it. Every value is for this cell's 9.4 × 10¹³ defects per cm², with no correction to a lone defect. Inside the oxide that density favours smaller charges, lowers a positive defect's levels and raises a negative one's. No value has vibrations or temperature.", "known_errors": "Against 10 measured barriers for electrons, in stacks with stoichiometric interfaces, HSE06 was 1.34 eV off on average (42% of their size), mostly too low. That failed our check, as it did no better between like cases than predicting no change. Against 8 measured barriers for electrons, in stacks with oxidised interfaces, HSE06 was 0.80 eV off on average (25% of their size), mostly too low. That failed our check, as it did no better between like cases than predicting no change. A defect's shift of the barrier had the measured sign in 9 of 9 cases in HSE06, as a median over sites, though 7 of those medians were under 0.1 eV. No formation energy or size of a shift was checked. Where this model's barriers differ from a real gate's, a defect inside the oxide can take another charge there, and its energy differs by about its charge times that. In r²SCAN, doubling the cell's area (at one k-point) lowered the formation energies of charged defects inside the oxide by 0.07 to 0.21 eV in HfO₂ (four cases, averaging 3.5% of their mean size) and by 0.4 to 0.5 eV in SiO₂ (three, 23%). It moved two in amorphous Al₂O₃ by −0.1 and +0.7 eV, the second of which had rebuilt the small cell's glass, and two at an interface by up to 0.06 eV. A harder search, from other random starts, agreed within 0.02 eV in 22 of 23 sampled cases, and lowered one O vacancy in a glass by 1.4 eV (23%). Both used only PET-MAD. Further starts from another learned potential lowered 5 of 50 cases by over 0.1 eV, by a median of 0.4 eV (19%) and up to 4.8, and the method says whether this case had those. No search annealed, so a lower form can still be missed, above all in a glass.", "notes": ["In HSE06 charge +1 is only 0.01 eV higher.", "Only places within 3 to 4 Å of one void were tried."], "conventions": "A formation energy exchanges atoms with H₂ molecules. Edges and peaks count from the Fermi level, and the near atoms' places from the defect, with z rising through the oxide from interface 1 to 2. The barrier runs from the Fermi level to the oxide's conduction edge, and HSE06's is for its own relaxed stack. The bands' shift fades towards a far electrode because the two are shorted. A peak is one in the density of Kohn–Sham states on the oxide's atoms near the defect, between −5 and +2.8 eV, and isn't a charge transition level. An orbital of both spins that lay wholly on those atoms would count as two states. The defect's charge state counts from the clean site, and is inferred from the count of electrons, the spin and the electrode's gain of Bader electrons, where those agree. Other charge states are given if they were found within 0.7 eV in r²SCAN, or 0.35 in HSE06. The electrode's gain is a tenth to four fifths of the charge, since the oxide's polarisation offsets part of it, and its outer layer can take part.", "formation_energy_eV": {"HSE06": 1.45, "LAK": 1.5, "r²SCAN": 1.38}, "inferred_charge_state": {"HSE06": "−1", "LAK": "−1", "r²SCAN": "−1"}, "other_charge_states_found_eV_higher": {"HSE06": {"+1": 0.01}, "LAK": {"+1": 0.11}, "r²SCAN": {"+1": 0.14}}, "electron_barrier_of_the_clean_interface_eV": {"HSE06": 1.55, "LAK": 1.36, "r²SCAN": 1.21}, "agreement_of_the_functionals": {"formation_energy": "the same sign in all, with a spread of 0.12 eV, or 8% of its mean size"}, "relaxed_structure": {"HSE06": {"bonds_angstrom": {"H256": {"Hf183": 1.98, "Hf163": 2.04, "Hf157": 2.37}}, "largest_move_of_a_host_atom_angstrom": {"within 5 Å": 0.35, "beyond": 0.06}, "near_atoms_angstrom": {"H256": [0.0, 0.0, 0.0], "Hf183": [0.43, 0.04, 1.93], "Hf163": [-2.04, 0.09, -0.08], "O169": [-0.82, 1.67, 1.05], "O167": [1.64, -1.16, 0.76], "O151": [-0.91, 1.0, -1.67], "O179": [-1.37, -0.94, 1.56], "Hf157": [0.53, 2.25, -0.5], "O172": [1.92, 1.41, 1.0], "O146": [1.79, 0.91, -1.67], "O143": [0.51, -1.66, -2.0], "O155": [-2.11, -1.67, -1.16], "Hf159": [1.44, -2.73, -0.51], "Hf162": [3.17, 0.02, -0.06], "Hf135": [0.51, 0.07, -3.13], "O191": [0.46, -1.66, 3.16], "O171": [0.12, -3.57, 0.96]}}, "r²SCAN": {"bonds_angstrom": {"H256": {"Hf183": 1.97, "Hf163": 2.0, "Hf157": 2.45}}, "largest_move_of_a_host_atom_angstrom": {"within 5 Å": 0.36, "beyond": 0.06}}}, "other_minima_without_the_electronic_search": {"r²SCAN": [{"eV_higher": 0.14, "bonded_to": "one O"}, {"eV_higher": 0.19, "bonded_to": "one O"}, {"eV_higher": 0.64, "bonded_to": "three Hf"}, {"eV_higher": 0.85, "bonded_to": "one Hf and one O"}]}, "electrons": {"HSE06": {"oxide_edges_nearest_the_defect_in_the_clean_stack_eV": {"valence": -4.07, "conduction": 1.61}, "those_edges_as_the_layer_of_defects_shifts_them_eV": {"valence": -3.73, "conduction": 1.95}, "peaks_that_it_adds_in_that_gap": [{"eV": -2.51, "state": "filled", "states_on_the_near_atoms": 1.8, "mostly_on": ["H256", "O167", "O169"]}], "bader_electrons_gained_by_the_electrode": -0.38, "bader_charges": {"H256": -0.53, "Hf183": 2.7, "Hf163": 2.71, "Hf157": 2.76}, "their_changes_from_the_clean_stack": {"Hf183": -0.07, "Hf163": -0.06, "Hf157": -0.01}, "spin_on_the_near_atoms_muB": 0.0, "shift_of_the_oxide's_bands_eV_by_distance_from_that_interface": {"4 Å": 0.15, "7 Å": 0.3, "11 Å": 0.34, "15 Å": 0.23, "17 Å": 0.12}}, "LAK": {"oxide_edges_nearest_the_defect_in_the_clean_stack_eV": {"valence": -3.39, "conduction": 1.41}, "those_edges_as_the_layer_of_defects_shifts_them_eV": {"valence": -3.06, "conduction": 1.75}, "peaks_that_it_adds_in_that_gap": [{"eV": -2.06, "state": "filled", "states_on_the_near_atoms": 1.7, "mostly_on": ["H256", "O167", "O169"]}], "bader_electrons_gained_by_the_electrode": -0.39, "bader_charges": {"H256": -0.56, "Hf183": 2.72, "Hf163": 2.72, "Hf157": 2.77}, "their_changes_from_the_clean_stack": {"Hf183": -0.06, "Hf163": -0.05, "Hf157": 0.0}, "spin_on_the_near_atoms_muB": 0.0, "shift_of_the_oxide's_bands_eV_by_distance_from_that_interface": {"4 Å": 0.15, "7 Å": 0.3, "11 Å": 0.33, "15 Å": 0.22, "17 Å": 0.12}}, "r²SCAN": {"oxide_edges_nearest_the_defect_in_the_clean_stack_eV": {"valence": -3.32, "conduction": 1.26}, "those_edges_as_the_layer_of_defects_shifts_them_eV": {"valence": -3.0, "conduction": 1.58}, "peaks_that_it_adds_in_that_gap": [{"eV": -1.97, "state": "filled", "states_on_the_near_atoms": 1.7, "mostly_on": ["H256", "O167", "O169"]}], "bader_electrons_gained_by_the_electrode": -0.37, "bader_charges": {"H256": -0.53, "Hf183": 2.66, "Hf163": 2.67, "Hf157": 2.72}, "their_changes_from_the_clean_stack": {"Hf183": -0.07, "Hf163": -0.06, "Hf157": -0.01}, "spin_on_the_near_atoms_muB": 0.0, "shift_of_the_oxide's_bands_eV_by_distance_from_that_interface": {"4 Å": 0.14, "7 Å": 0.28, "11 Å": 0.32, "15 Å": 0.21, "17 Å": 0.11}}}, "run_times": ["search of the defect's forms with the learned potential PET-MAD (256 atoms): 139 s on 16 vCPUs (Intel Xeon).", "relaxation with r²SCAN (255 atoms): 154 s on 16 vCPUs (AMD EPYC).", "single point with r²SCAN, 5 runs (255 to 256 atoms): 256 to 1,146 s each on 32 vCPUs (AMD EPYC).", "relaxation with r²SCAN, 7 runs (256 atoms): 361 to 922 s each on 32 vCPUs (AMD EPYC).", "relaxations with a learned potential, and not DFT (256 atoms): 13 s on one shared H100.", "single point with HSE06, 2 runs (255 to 256 atoms): 253 to 298 s each on one H100.", "relaxation with HSE06, 3 runs (255 to 256 atoms): 40 to 57 s each on one H200.", "single point with HSE06, 2 runs (255 to 256 atoms): 215 to 257 s each on one H200.", "single point with LAK, 3 runs (255 to 256 atoms): 1,282 to 1,720 s each on 32 vCPUs (AMD EPYC)."]}